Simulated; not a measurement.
{"formula": "BaAg2GaAl", "space_group": "Imm2", "property": "orbital make-up of the electronic states", "method": {"name": "r²SCAN, with Löwdin's projections of the states", "program": "our DFT code", "known_error": "In our tests on 61 crystals, our DFT code and VASP agreed within 0.05 eV on a centre and 1 point on a share nine times in ten, but another choice of orbitals often changes a share by 10 to 60% of itself, and typically moves a centre by 0.1 eV, or by 0.3 for an early metal's d and 0.7 for a metal's p."}, "notes": ["Our DFT code projects the states on free atoms' orbitals, made orthogonal by Löwdin's method, and our own script averages over energy, so counts and shares are approximate.", "A shell's centre is the mean energy of the middle 80% of its filled states, over all its element's atoms, and its marks are the means around their 10% and 90% points. Its count includes its share of the bonds, so a formally empty shell has one too.", "Energies are from the Fermi level, and states are counted down to −12 eV, or −17 for Ba 5p, Ga 4s, Ga 4p and Al 3p. A shell may have gaps between its marks, so its centre is a mean and needn't be a level. Weight in a distant band can pull a mark far out, and the centre too.", "Densities of states are of both spins, and are converged to about 5%, except beside narrow peaks and in dips. Those at the Fermi level are averaged over about 0.1 eV, so beside a steep edge they take in its tail.", "The rest of the states lies in shells that aren't named, such as most elements' outer s, or in no orbital, as between the atoms. Most metals' empty p shells aren't projected on, so their neighbours' counts and shares take in part of that weight.", "The empty d shell of Ba is projected on for the shares, and not for the counts.", "The d shell of Ba is wide enough to take in part of the neighbours' states, so its weight at the Fermi level can be too high.", "These states are calculated without spin–orbit coupling, which would split Ba 5p."], "structure": {"cell": {"a": 4.587, "b": 4.664, "c": 11.045}, "sites": [["Ba", "2a", 0, 0, 0], ["Ag", "2a", 0, 0, 0.3804], ["Ag", "2b", 0, 0.5, 0.7372], ["Ga", "2a", 0, 0, 0.6271], ["Al", "2b", 0, 0.5, 0.2487]], "relaxed_in": "r²SCAN", "starting_structure": "a calculated one from the Alexandria database"}, "values": {"filled_shells": {"Ba 5p": {"electrons_per_atom": 6.0, "centre_eV": -13.64, "lower_mark_eV": -13.8, "upper_mark_eV": -13.0}, "Ag 4d": {"electrons_per_atom": 9.8, "centre_eV": -5.02, "lower_mark_eV": -5.7, "upper_mark_eV": -4.0}, "Ga 4s": {"electrons_per_atom": 1.3, "centre_eV": -6.32, "lower_mark_eV": -8.0, "upper_mark_eV": -2.1}, "Ga 4p": {"electrons_per_atom": 2.7, "centre_eV": -2.28, "lower_mark_eV": -6.1, "upper_mark_eV": -0.4}, "Al 3p": {"electrons_per_atom": 2.5, "centre_eV": -2.44, "lower_mark_eV": -6.9, "upper_mark_eV": -0.4}}, "states_at_the_fermi_level_per_eV_per_atom": 0.33, "mean_states_per_eV_per_atom_in_ranges_from_the_fermi_level": {"−1.5 to 0 eV": 0.47, "−0.3 to 0 eV": 0.37, "0 to 0.3 eV": 0.3, "0 to 1.5 eV": 0.41}, "shares_at_the_fermi_level_percent": {"Ga 4p": 29, "Ba 5d": 26, "Al 3p": 23, "Ag 4d": 6, "Ga 4s": 2, "the rest": 15}, "states_at_the_fermi_level_per_eV_per_atom_of_its_element": {"Ba 5d": 0.44, "Ag 4d": 0.046, "Ga 4s": 0.035, "Ga 4p": 0.47, "Al 3p": 0.38}}, "ground_state": {"method": "r²SCAN", "program": "our DFT code", "energy_above_hull_meV_per_atom": 56, "magnetic_order": "none"}, "notes_on_the_results": {"notes": ["Within 1.5 eV of the Fermi level the density of states, per eV and atom and averaged over about 0.1 eV, is highest (0.59) at +0.55 eV. Within 1.5 eV of the Fermi level it is lowest (0.27) at +0.25 eV."]}, "run_times": {"this_property": ["Our DFT code, r²SCAN single point with density of states, 2 runs (5 atoms, 9×9×9 k-mesh, 16×16×16 k-mesh for the density of states): 29 to 33 s each on 16 vCPUs (AMD EPYC).", "Of these, the runs added for the analysis of the shells (methods run: r²SCAN) used 7.7 vCPU-minutes.", "Of these, the runs added for the analysis of the Fermi level (methods run: r²SCAN) used 8.8 vCPU-minutes.", "A calculation may also rest on runs that weren't added for it."]}}